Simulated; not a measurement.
{"formula": "CsPbAsO4", "space_group": "P2_1/m", "property": "point defect", "of": {"defect": "Cs on Pb's site"}, "method": {"name": "r²SCAN supercell at one k-point, searched from several starting structures in PBEsol, corrected for its size, and set against HSE06's band edges", "program": "VASP 6.6.1, with our DFT code for the band edges and the permittivity, and pydefect 0.10.1 for the correction"}, "notes": ["Charges from +1 to −1 were calculated, in a supercell of 56 atoms whose images lie 10.3 Å apart. There, at one mean-value k-point, away from Γ, VASP relaxed eight defect structures with PBEsol, and then, with r²SCAN, the best at each charge that the defect held. A relaxation stops, often at its first step in the second functional, once it is predicted to gain under 4 meV more in the first or 8 meV in the second, and that gain is counted. One that runs out of steps may have up to 50 meV left. The size correction (after Kumagai and Oba) uses a static permittivity of 6.4 to 10.9 by axis.", "The band edges are HSE06's, by our DFT code, 4.7 eV apart. Aligned by the mean electrostatic potential, HSE06's valence-band top lies 0.54 eV below r²SCAN's, and its conduction-band bottom 0.23 eV above r²SCAN's, whose gap is 3.97 eV with the supercell's settings. These values leave out spin–orbit coupling, which narrows the ground state's gap by 0.23 eV. Unless it is said below, a deep level stays put while those edges move, so its depth changes by that edge's shift.", "Only the nearest neighbours are listed, so longer bonds may be left out.", "The remaining notes are on the crystal's structure and ground state.", "The gap in r²SCAN is typically 20 to 30% too narrow, by our tests.", "With spin–orbit coupling a gap in r²SCAN is usually too narrow, so it needn't be nearer the real one than the gap without."], "caution": "Some of these results are doubtful; see the notes after them.", "structure": {"cell": {"a": 6.554, "b": 6.004, "c": 8.106, "beta": 111.72}, "sites": [["Cs", "2e", 0.1963, 0.25, 0.4604], ["Pb", "2e", 0.2837, 0.25, 0.9967], ["As", "2e", 0.7668, 0.25, 0.8188], ["O", "2e", 0.9143, 0.25, 0.6882], ["O", "2e", 0.9483, 0.25, 0.0346], ["O", "4f", 0.3977, 0.5214, 0.2165]], "relaxed_in": "r²SCAN", "starting_structure": "a calculated one from the Alexandria database"}, "values": {"stable_charges": null, "transition_levels": null, "formation_energy_with_fermi_level_at_valence_band_top_eV": null, "formation_energy_with_fermi_level_in_mid_gap_eV": null}, "ground_state": {"method": "r²SCAN", "program": "our DFT code", "energy_above_hull_meV_per_atom": 18, "magnetic_order": "none"}, "notes_on_the_results": {"notes": ["The defect's levels aren't settled, since at a charge of +1 the whole cell rearranged. Started from the same rearrangement, the perfect supercell gains nothing that matters in PBEsol, so the rearrangement is the defect's own, and reaches too far for this cell.", "The study goes on without counting those runs of the defect, so none of the numbers below is settled. That leaves no calculated state at a charge of +1, though one there may be stable. It may lie far lower, so any formation energy below may be far too high, and any charge beyond those that were calculated is a guess. As the Fermi level rises through the gap, the defect's charge goes from 0 to −1. (0/−1) lies 1.30 eV above the valence-band top and 3.43 eV below the conduction-band bottom: its hole traps itself on a pair of O that were 2.74 Å apart. That comes from the closed shell's own orbital, counted from the band edge, which avoids the self-interaction that spreads such a carrier. This level moves with that edge, so HSE06's shift is no part of its depth. A missing state could only deepen the acceptor level.", "At a charge of −1, it has 8 O at 2.85 to 3.39 Å, where Pb had 6 O at 2.32 to 3.33 Å, and lies 0.4 Å off the site. At a charge of 0 the defect has the trapped hole. It is shared by two O, which close from 2.74 to 2.44 Å and hold 66% and 27% of its orbital.", "Formation energy, not settled: 0.35 eV with the Fermi level in mid-gap (1.41 eV at the valence-band top and −2.02 eV at the conduction-band bottom), under the conditions of growth that favour the defect most, with chemical potentials, counted from the elements at 0 K, of −2.56 eV for Cs and −1.66 eV for Pb, in equilibrium with O₂ gas at 1000 K and 1 bar and solid Cs₄As₂O₇ (structure by analogy). Under the conditions that favour it least, it costs 0.77 eV more. Where the energy is below zero, the defect would form until it had moved the Fermi level.", "At a charge of 0 the defect can capture an electron from the conduction-band bottom, which frees 3.43 eV. Its luminescence isn't settled, since its levels aren't, so these numbers are only for information. The atoms then move, by 7.0 amu^½ Å in mass-weighted distance, and give 1.42 eV to phonons, so the emission peaks at 2.01 eV. Of that relaxation, 0.41 eV is the correction for the cell's size, mostly for the ions' polarisation beyond it. The motion and its forces are only those within the cell. By the forces that set off that motion, the phonons' mean energy is 48 meV, and so the Huang–Rhys factor is 30. That makes the band 0.61 eV wide at half its height in the cold, and 0.72 eV at 300 K. The two states' parabolas cross 0.71 eV up, which is the classical barrier to capture without light. Any error in HSE06's gap passes into these energies.", "At a charge of +1 and 0 at least one starting structure didn't settle, or rearranged the whole cell, and is left out.", "These further numbers aren't settled. A state at a charge of +1 isn't counted, since the whole cell rearranged. If it is counted, then by r²SCAN's own states, at +1, 0 and −1, without the trapped one, (+1/−1) lies 1.24 eV above the valence-band top.", "The remaining notes are on the crystal's structure and ground state.", "The crystal lies 18 meV per atom above another structure of this formula, one built by analogy with a form of CsPbPO₄, in space group Pnma."], "on_the_method": {"known_error": "This sort of defect wasn't checked systematically, but donors' levels deeper than 0.1 eV were 0.4 eV from measured ones on average, and anion vacancies' 0.6 eV; formation energies were 0.5 eV off for Schottky and Frenkel pairs, nearly all in halides, and a like calculation of neutral oxygen vacancies was 0.8 eV off."}}, "run_times": {"this_property": ["Our DFT code, r²SCAN single point (14 atoms, 36 k-points): 9 s on 4 vCPUs (Intel Xeon).", "Our DFT code, HSE06 single point with band energies (14 atoms, 3×3×3 k-mesh, bands at 4 k-points): 77 s on 16 vCPUs (Intel Xeon).", "Our DFT code, r²SCAN single point with band energies (14 atoms, 80 k-points, bands at 4 k-points): 16 s on 4 vCPUs (Intel Xeon).", "Our DFT code, r²SCAN DFPT Γ-point phonons, permittivity and Born charges with their ground state (14 atoms, 36 k-points, further k-points of its own for the field's response): 56 s on 16 vCPUs (Intel Xeon).", "pydefect, finite-size charge corrections, 16 runs: 2 to 3 s each on 4 vCPUs, summing to 33 s.", "Its runs, timed or not, include those on the perfect crystal, and any on an element, but not those behind its hull of competing phases."]}}